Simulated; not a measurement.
{"formula": "C14H12ClNO", "space_group": "Pc", "property": "band gap under pressure", "method": {"name": "r²SCAN+rVV10, from cells of slightly less and more volume with the shape and atoms relaxed, at 0 K", "program": "dft", "known_error": "In our tests of r²SCAN on nine mostly stiff crystals without moments, the gap's dE/d ln V was on average 1.0 eV from the measured one and its dE/dP 7 meV per GPa, though a soft crystal's error per GPa can be many times that."}, "notes": ["Its molecules, chains or layers are only weakly bound to one another, so the modulus, and any slope per GPa, is rough.", "The remaining notes are on the crystal's structure and ground state.", "In a crystal of molecules, the gap in r²SCAN+rVV10 was typically 35 to 45% narrower than by G₀W₀ in our tests."], "caution": "Some of these results are doubtful; see the notes after them.", "structure": {"cell": {"a": 13.714, "b": 6.735, "c": 6.026, "beta": 95.99}, "sites": [["C", "2a", 0, 0.1689, 0], ["C", "2a", 0.0162, 0.3295, 0.4263], ["C", "2a", 0.0917, 0.1874, 0.1189], ["C", "2a", 0.1006, 0.2694, 0.3336], ["C", "2a", 0.2709, 0.3097, 0.3731], ["C", "2a", 0.3652, 0.2864, 0.5005], ["C", "2a", 0.3724, 0.2133, 0.7222], ["C", "2a", 0.4512, 0.322, 0.3997], ["C", "2a", 0.4647, 0.1743, 0.8346], ["C", "2a", 0.5414, 0.2826, 0.5149], ["C", "2a", 0.5489, 0.2086, 0.7321], ["C", "2a", 0.8168, 0.2069, 0.9591], ["C", "2a", 0.9152, 0.2311, 0.0896], ["C", "2a", 0.9251, 0.3122, 0.3042], ["H", "2a", 0.0232, 0.3918, 0.593], ["H", "2a", 0.1562, 0.1321, 0.0495], ["H", "2a", 0.2343, 0.2139, 0.7107], ["H", "2a", 0.2699, 0.3465, 0.196], ["H", "2a", 0.446, 0.3776, 0.2301], ["H", "2a", 0.4694, 0.1147, 1.0022], ["H", "2a", 0.6202, 0.1765, 0.8195], ["H", "2a", 0.7852, 0.061, -0.0105], ["H", "2a", 0.7651, 0.3194, 1.0047], ["H", "2a", 0.8222, 0.2179, 0.78], ["H", "2a", 0.8604, 0.3627, 0.3775], ["H", "2a", 0.9939, 0.1031, 0.8349], ["O", "2a", 0.2923, 0.1798, 0.8249], ["N", "2a", 0.191, 0.2801, 0.4643], ["Cl", "2a", 0.6472, 0.316, 0.3829]], "relaxed_in": "r²SCAN+rVV10", "starting_structure": "a measured one from the Crystallography Open Database"}, "values": {"gap_slope_with_pressure_meV_per_GPa": -66.9, "gap_slope_with_log_volume_eV": 0.8, "least_direct_gap_slope_with_log_volume_eV": 0.53, "hydrostatic_bulk_modulus_GPa": 11.9}, "ground_state": {"method": "r²SCAN+rVV10", "program": "dft", "energy_above_hull_meV_per_atom": 226, "band_gap_eV": 2.61, "magnetic_order": "none"}, "notes_on_the_results": {"notes": ["With 2% less and more volume (steps of 0.02 in ln V), and the shape and atoms relaxed, the pressure changes by +0.26 and −0.22 GPa, which is a bulk modulus of 11.9 GPa. Each 1% of volume changes a by 0.21%, b by 0.46% and c by 0.35%, and the angles too.", "The r²SCAN+rVV10 gap changes by −16 meV when squeezed and by +15 meV when stretched, so dE/d ln V is 0.80 eV and dE/dP is −66.9 meV per GPa.", "The least direct gap changes by −11 meV when squeezed and by +10 meV when stretched, so its dE/d ln V is 0.53 eV and its dE/dP is −44.1 meV per GPa.", "A slope of under 1 eV in the volume is within the method's error, so even its sign is unsure.", "The remaining notes are on the crystal's structure and ground state.", "Its volume ends 7% smaller than in the measured structure from which it began. The calculation leaves out thermal and zero-point expansion."]}, "run_times": {"this_property": ["r²SCAN+rVV10 relaxation in a fixed cell, 9 runs (58 atoms, 72 k-points): from 38 s (7 steps) to 2.1 min (11 steps) on 16 vCPUs, summing to 8.8 min.", "r²SCAN+rVV10 single point with band energies, 3 runs (58 atoms, bands at 47 k-points): from 13 s (24 k-points) to 50 s (16 k-points) on 16 vCPUs, summing to 76 s.", "Together these used 2.7 vCPU-hours."]}}